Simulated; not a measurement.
{"formula": "BaZn3V2O8(OH)2", "space_group": "R-3m", "property": "point defect", "of": {"defect": "Ba vacancy"}, "method": {"name": "HSE06 supercell at one k-point, with the atoms held where r²SCAN left them after a search in PBEsol, and corrected for its size", "program": "VASP 6.6.1, with our DFT code for the band gap and the permittivities, and pydefect 0.10.1 for the correction"}, "notes": ["Only the nearest neighbours are listed, so longer bonds may be left out.", "In such a compound of V, HSE06's gap may be too wide as well as too narrow, and the levels' depths err with it.", "The remaining notes are on the crystal's structure and ground state.", "In our tests on thirteen oxides of pentavalent V, the gap in r²SCAN was from 13% narrower than the measured one to 30% wider, and more often wider."], "caution": "Some of these results are doubtful; see the notes after them.", "values": {"host_band_gap_eV": 4.66, "stable_charges": null, "transition_levels": [{"charges": "+2/+1", "above_valence_band_eV": null, "below_conduction_band_eV": null}, {"charges": "+1/-2", "above_valence_band_eV": null, "below_conduction_band_eV": null}]}, "structure": {"cell": {"a": 5.941, "c": 20.941}, "sites": [["Ba", "3a", 0, 0, 0], ["Zn", "9d", 0.5, 0, 0.5], ["V", "6c", 0, 0, 0.4121], ["O", "6c", 0, 0, 0.2102], ["O", "6c", 0, 0, 0.3326], ["O", "18h", 0.1607, 0.8393, 0.562], ["H", "6c", 0, 0, 0.2577]], "relaxed_in": "r²SCAN", "starting_structure": "a measured one from the Crystallography Open Database"}, "ground_state": {"method": "r²SCAN", "program": "our DFT code", "energy_above_hull_meV_per_atom": 0, "magnetic_order": "none"}, "notes_on_the_results": {"notes": ["By its imaginary polar vibration the perfect crystal would distort at 0 K, and these numbers are for the undistorted form.", "Charges from +2 to −2 were calculated, in a supercell of 72 atoms whose images lie 9.8 Å apart. There, at one mean-value k-point, away from Γ, VASP relaxed 19 defect structures with PBEsol, and then, with r²SCAN, the best at each charge that the defect held. A relaxation stops, often at its first step in the second functional, once it is predicted to gain under 4 meV more in the first or 8 meV in the second, and that gain is counted. One that runs out of steps may have up to 50 meV left. The size correction (after Kumagai and Oba) uses a static permittivity taken as 12 to 54 by axis. In our DFT code's perturbation theory with r²SCAN a polar vibration is imaginary, at 21i cm⁻¹, so the crystal has no static permittivity of its own, and that vibration is taken as real and very soft.", "VASP then ran HSE06 on four of the defect's structures and on the perfect cell, with the atoms held. Those are the states that were stable in r²SCAN or might become so, and the hybrid hasn't tested any other charge. The valence-band top is the perfect cell's highest level, moved by r²SCAN's step from its k-point to the true top, and the gap of 4.7 eV is HSE06's by our DFT code.", "As the Fermi level rises through the gap, the defect's charge seems to go from +2 to +1, then −2. (+2/+1) isn't settled, and came out 0.48 eV above the valence-band top and 4.18 eV below the conduction-band bottom. (+1/−2) isn't settled: at a charge of 0, a further hole may well be held like the one before it, but this method can't show by how much. The charge of +1 may not be stable at all, since the state at a charge of −1 may lie lower.", "Counting from the valence-band top, the study from r²SCAN's energies, in the same gap, has (+2/+1) at 0.29 eV; (+1/−2) unsettled at 1.00 eV. Not all of that study's levels are settled.", "At a charge of −2, its 12 nearest O (at first 2.82 to 3.43 Å away) move about 0.15 Å outwards. At a charge of +1, with one unpaired electron and 90% of the atoms' spin on two O, one O atom nearby moves 3.3 Å, into the empty site, and then has 1 O at 1.34 Å, while one other O atom moves 2.9 Å towards the site. At a charge of +2, one O atom nearby moves 2.9 Å towards the site, and then has 1 V at 1.71 Å and 1 Zn at 2.02 Å, while one other O atom moves 2.8 Å, and 3 atoms have between them formed 2 O–O bonds of 1.46 Å.", "At a charge of +1, HSE06 leaves a force of 1.4 eV/Å, net of any in the perfect cell, on an atom, so that state might gain up to some tenths of an eV by relaxing.", "At a charge of +2 and +1 at least one starting structure didn't settle, or rearranged the whole cell, and is left out. At a charge of 0 or above, the vacancy's holes can bond the anions around it in many ways. So further starting structures brought those anions together, or moved one towards the empty site. The most promising new structures, if any, were also relaxed in r²SCAN, and count where it finds them clearly lower. A still lower one isn't ruled out.", "These further numbers aren't settled. By HSE06's own states, at +2, +1, 0 and −2, (+1/−2) lies 1.13 eV above the valence-band top."], "on_the_method": {"known_error": "This sort of defect wasn't checked systematically, but donors' levels deeper than 0.1 eV were 0.3 eV from measured ones on average, and anion vacancies' 0.5 eV."}}, "run_times": {"this_property": ["Our DFT code, r²SCAN single point (18 atoms, 50 k-points): 10 s on 4 vCPUs (AMD EPYC).", "Our DFT code, HSE06 single point with band energies (18 atoms, 25 k-points, bands at 3 k-points): 56 s on 16 vCPUs (AMD EPYC).", "Our DFT code, r²SCAN single point with band energies (18 atoms, 108 k-points, bands at 4 k-points): 11 s on 4 vCPUs (AMD EPYC).", "Our DFT code, r²SCAN DFPT Γ-point phonons, permittivity and Born charges with their ground state (18 atoms, 50 k-points, further k-points of its own for the field's response): 32 s on 16 vCPUs (AMD EPYC).", "pydefect, finite-size charge corrections, 29 runs: 2 to 8 s each on 4 vCPUs, summing to 90 s.", "Its runs, timed or not, include those on the perfect crystal, and the semilocal search for the defect's structures."]}}